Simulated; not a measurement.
{"formula": "HfZrCoRh", "space_group": "F-43m", "property": "plasma frequency and Fermi velocity", "method": {"name": "r²SCAN", "program": "The DFT code and BoltzTraP2 26.3.1", "known_error": "In our tests on 28 metals, its plasma frequencies missed the measured ones by 13% in the median and were mostly too high, most of all in the magnets Fe and FeSn, at 1.7 and 2.6 times the measured."}, "notes": ["BoltzTraP2 interpolated the bands from 104 irreducible k-points. The sums over the Fermi surface are at 300 K, without spin–orbit coupling. The plasma frequency is Drude's, unscreened. All electrons are taken to have one mean free path λ, which isn't calculated. Correlations that make electrons heavier are left out.", "These are the figures of the magnetic order that is given, and can change much with that order.", "The remaining notes are on the crystal's structure and ground state.", "r²SCAN puts the magnetic metals Cr, Fe and Co too low in energy beside many of their compounds, so one that has been made can seem unstable, most of all where that element is among its competing phases.", "r²SCAN can give a metal moments that are too large, or that the real one lacks, and can choose the wrong order."], "caution": "The crystal's structure or ground state is in some doubt; see the notes after the results.", "values": {"plasma_frequency_eV": 4.25, "rms_fermi_velocity_1e5_m_per_s": 4.21, "resistivity_times_mean_free_path_1e-16_ohm_m2": 12.3, "spin_polarisation_of_current_percent": 45}, "structure": {"cell": {"a": 6.475}, "sites": [["Hf", "4a", 0, 0, 0], ["Zr", "4b", 0.5, 0.5, 0.5], ["Co", "4c", 0.25, 0.25, 0.25], ["Rh", "4d", 0.75, 0.75, 0.75]], "relaxed_in": "r²SCAN", "starting_structure": "a calculated one from the Alexandria database"}, "ground_state": {"method": "r²SCAN", "program": "dft", "energy_above_hull_meV_per_atom": 70, "magnetic_order": "ferromagnetic", "kind_of_order_is_decided_in_this_method": false}, "notes_on_the_results": {"notes": ["The mean plasma frequency is 3.62 eV for the majority spin and 2.22 eV for the minority spin, which add in squares. In these sums the two spins have 0.41 and 0.25 states per eV and atom, with root-mean-square velocities of 4.55 and 3.57 × 10⁵ m/s. With one relaxation time, the current's spin polarisation is 45%, in favour of the majority spin.", "The remaining notes are on the crystal's structure and ground state.", "The magnetic order is undecided, since the lowest states are too close to rank with confidence.", "A non-collinear magnetic order, of which none was calculated, is likely to be lower."]}, "run_times": {"this_property": ["r²SCAN single point with band energies, 2 runs (4 atoms, 3,456 k-points, spin-polarised): 58 s (bands at 47 k-points) and 74 s (bands at 104 k-points) on 4 vCPUs (Intel Xeon).", "r²SCAN single point with band energies (4 atoms, 3,456 k-points, bands at 320 k-points, spin-polarised): 19 s on 16 vCPUs (AMD EPYC).", "BoltzTraP2, band interpolation and Boltzmann transport, 2 runs (4 atoms): 8 s (7 bands, 47 irreducible k-points) and 9 s (8 bands, 104 irreducible k-points) on 4 vCPUs (AMD EPYC).", "Together these used 15 vCPU-minutes."]}}